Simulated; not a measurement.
{"formula": "La4Si2O7Se3", "space_group": "I4_1/amd", "property": "point defect", "of": {"defect": "Se vacancy", "site": ["Se", "4a", 0, 0.75, 0.125]}, "method": {"name": "DD-RSH-CAM supercell at one k-point, with the atoms held where r²SCAN left them after a search in PBEsol, and corrected for its size", "program": "VASP 6.6.1, with our DFT code for the band gap and the permittivities, and pydefect 0.10.1 for the correction", "known_error": "Seven anion vacancies' levels were 0.2 eV from measured ones on average."}, "notes": ["In our tests on nine oxides of Zn, Cd or main-group metals, DD-RSH-CAM's gap was always wider than the measured one, by 0.7 eV on average. So this gap may be too wide, and levels may lie nearer one edge or both than is given.", "The remaining notes are on the crystal's structure and ground state.", "The gap in r²SCAN is typically 20 to 30% too narrow, by our tests."], "caution": "Some of these results are doubtful; see the notes after them.", "values": {"host_band_gap_eV": 3.89, "stable_charges": [2, 1, 0], "further_charges_may_be_stable": true, "transition_levels": [{"charges": "+2/+1", "above_valence_band_eV": 2.43, "below_conduction_band_eV": 1.46}, {"charges": "+1/0", "above_valence_band_eV": 3.17, "below_conduction_band_eV": 0.72}]}, "structure": {"origin_choice": 2, "cell": {"a": 12.307, "c": 14.75}, "sites": [["La", "16g", 0.1719, 0.4219, 0.875], ["La", "16h", 0, 0.0094, 0.3343], ["Si", "16h", 0, 0.1266, 0.0944], ["O", "8e", 0, 0.25, 0.1376], ["O", "16h", 0, 0.0274, 0.1698], ["O", "32i", 0.1155, 0.1098, 0.0421], ["Se", "4a", 0, 0.75, 0.125], ["Se", "4b", 0, 0.25, 0.375], ["Se", "16f", 0.3529, 0, 0]], "relaxed_in": "r²SCAN", "starting_structure": "a calculated one from the Materials Project"}, "ground_state": {"method": "r²SCAN", "program": "our DFT code", "energy_above_hull_meV_per_atom": 0, "magnetic_order": "none"}, "notes_on_the_results": {"notes": ["Charges from +2 to 0 were calculated, in a supercell of 64 atoms whose images lie 11.4 Å apart. There, at one mean-value k-point, away from Γ, VASP relaxed seven defect structures with PBEsol, and then, with r²SCAN, the best at each charge that the defect held. A relaxation stops, often at its first step in the second functional, once it is predicted to gain under 4 meV more in the first or 8 meV in the second, and that gain is counted. One that runs out of steps may have up to 50 meV left. The size correction (after Kumagai and Oba) uses a static permittivity of 17.6 to 18.1 by axis. Of three sites it is on the one that is lowest at a charge of +2, by 0.81 and 0.99 eV in PBEsol. Its other charges were started only there, and on another site its levels may differ.", "VASP then ran DD-RSH-CAM on three of the defect's structures and on the perfect cell, with the atoms held. Those are the states that were stable in r²SCAN or might become so, and the hybrid hasn't tested any other charge. The valence-band top is the perfect cell's highest level, moved by r²SCAN's step from its k-point to the true top, and the gap of 3.9 eV is DD-RSH-CAM's by our DFT code. DD-RSH-CAM's share of exact exchange falls from 100% at short range to 19% at long range, which is the inverse of the crystal's electronic permittivity, and is half way between at 0.4 Å.", "As the Fermi level rises through the gap, the defect's charge goes from +2 to +1, then 0. (+2/+1) lies 2.43 eV above the valence-band top and 1.46 eV below the conduction-band bottom. (+1/0) lies 3.17 eV above the valence-band top and 0.72 eV below the conduction-band bottom. No negative state was found to be stable in the gap.", "Counting from the valence-band top, the study from r²SCAN's energies, in HSE06's gap of 3.3 eV, has (+2/+1) at 2.01 eV; (+1/0) at 2.80 eV. That puts (+2/+1) 1.32 eV and (+1/0) 0.53 eV below HSE06's conduction-band bottom.", "At a charge of +2, its 4 nearest La (at first 2.99 Å away) move about 0.15 Å outwards, its 12 nearest O (at first 3.33 to 3.48 Å away) move about 0.15 Å inwards, and its 4 nearest Si (at first 3.57 Å away) move about 0.1 Å inwards. At a charge of +1, with one unpaired electron and 73% of the atoms' spin on four La, its 4 nearest La (at first 2.99 Å away) move about 0.05 Å outwards, its 12 nearest O (at first 3.33 to 3.48 Å away) move about 0.1 Å inwards, and its 4 nearest Si (at first 3.57 Å away) move about 0.05 Å inwards. At a charge of 0, its 4 nearest La (at first 2.99 Å away) move about 0.05 Å inwards, its 12 nearest O (at first 3.33 to 3.48 Å away) move about 0.05 Å inwards, and its 4 nearest Si (at first 3.57 Å away) move by under 0.05 Å on average.", "Much of the conduction-band bottom lies on La, whose 4f levels r²SCAN misplaces, so the defect's levels are less sure than usual. No run was made at a negative charge, since the search stops where PBEsol shows no level of the defect's own for more electrons, so such a state isn't ruled out."]}, "run_times": {"this_property": ["Our DFT code, r²SCAN DFPT permittivity and Born charges with their ground state (64 atoms, 16 k-points, further k-points of its own for the field's response): 5 s on one H100 GPU.", "Our DFT code, RPA@r²SCAN dielectric matrix at one q-point with its ground state (64 atoms, 1 k-point, 4,660 empty bands, 100 eV screening cutoff): 18 min on 16 vCPUs (AMD EPYC).", "Our DFT code, DD-RSH-CAM single point (64 atoms, 2×2×2 k-mesh): 7.4 min on 32 vCPUs (AMD EPYC).", "Our DFT code, DD-RSH-CAM's screened stand-in single point with band energies (64 atoms, 2×2×2 k-mesh, bands at 1 k-point): 8.8 min on 32 vCPUs (AMD EPYC).", "Our DFT code, r²SCAN single point (64 atoms, 2×2×2 k-mesh): 23 s on 4 vCPUs (AMD EPYC).", "Our DFT code, HSE06 single point with band energies (64 atoms, 2×2×2 k-mesh, bands at 1 k-point): 14 min on 32 vCPUs (AMD EPYC).", "Our DFT code, r²SCAN single point with band energies (64 atoms, 16 k-points, bands at 4 k-points): 23 s on 16 vCPUs (AMD EPYC).", "Our DFT code, r²SCAN DFPT Γ-point phonons, permittivity and Born charges with their ground state (64 atoms, 16 k-points, further k-points of its own for the field's response): 5.2 min on 16 vCPUs (AMD EPYC).", "pydefect, finite-size charge corrections, 9 runs: 2 to 3 s each on 4 vCPUs (AMD EPYC), summing to 22 s.", "Its runs, timed or not, include those on the perfect crystal, and the semilocal search for the defect's structures."]}}